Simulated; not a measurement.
{"formula": "NaCuZrTe3", "space_group": "Pnma", "property": "electric field gradients and quadrupole couplings", "method": {"name": "r²SCAN+rVV10", "program": "dft", "known_error": "In our tests on 74 crystals, 83 quadrupole couplings of various elements lay typically 10% from the measured ones, and within 25% four times in five, though small ones can be far off."}, "notes": ["The gradients are for atoms at rest. Vzz is the tensor's principal value of largest size. A coupling is the size of eQVzz/h, for the isotope's tabulated quadrupole moment Q (Stone, IAEA, INDC(NDS)-0833, 2021). A site's number counts its element's sites in the structure's order.", "Spin–orbit coupling is left out, which can move the gradients at and beside Te. In our tests it moved some heavy elements' by next to nothing, and Bi's in Bi₂Se₃ by over half.", "The remaining notes are on the crystal's structure and ground state.", "r²SCAN+rVV10 puts Cu's and Ag's filled d levels too high, so such a compound's gap is typically 0.6 to 1.1 eV too narrow, and can close.", "With spin–orbit coupling a gap in r²SCAN+rVV10 is usually too narrow, so it needn't be nearer the real one than the gap without."], "structure": {"cell": {"a": 14.403, "b": 4.078, "c": 11.009}, "sites": [["Na", "4c", 0.2256, 0.25, 0.0506], ["Cu", "4c", 0.4928, 0.25, 0.5915], ["Zr", "4c", 0.0093, 0.25, 0.318], ["Te", "4c", 0.1053, 0.25, 0.5623], ["Te", "4c", 0.3584, 0.25, 0.7509], ["Te", "4c", 0.3922, 0.25, 0.386]], "relaxed_in": "r²SCAN+rVV10", "starting_structure": "a calculated one from the Materials Project"}, "values": {"sites": {"Na": {"Vzz_1e21_V_per_m2": 0.39, "asymmetry": 0.47, "isotope": "23Na", "quadrupole_coupling_size_MHz": 0.979, "highest_NQR_line_MHz": 0.507}, "Cu": {"Vzz_1e21_V_per_m2": 1.85, "asymmetry": 0.23, "Vzz_axis": "at 20° to its shortest bond (to Te)", "isotope": "63Cu", "quadrupole_coupling_size_MHz": 9.82, "highest_NQR_line_MHz": 4.96}, "Zr": {"Vzz_1e21_V_per_m2": -3.13, "asymmetry": 0.01, "isotope": "91Zr", "quadrupole_coupling_size_MHz": 13.3, "highest_NQR_line_MHz": 3.99}, "Te1": {"Vzz_1e21_V_per_m2": -3.6, "asymmetry": 0.66}, "Te2": {"Vzz_1e21_V_per_m2": 13.9, "asymmetry": 0.24}, "Te3": {"Vzz_1e21_V_per_m2": -16.2, "asymmetry": 0.51}}}, "ground_state": {"method": "r²SCAN+rVV10", "program": "dft", "energy_above_hull_meV_per_atom": 0, "magnetic_order": "none"}, "notes_on_the_results": {"notes": ["By Löwdin's projections, Cu's d orbitals hold 9.80 electrons, and dxy + dx²−y² − (dxz + dyz)/2 − dz² is +0.03, with z along the axis of Vzz. These counts move charge from anions to cations, so they compare only between sites with like neighbours, and to about 0.03 electron. A positive imbalance makes Vzz more positive, but uneven p orbitals, which aren't counted, often outweigh it.", "The remaining notes are on the crystal's structure and ground state.", "Spin–orbit coupling takes the ground state's density of states at the Fermi level from 0.00 to 0.03 per eV per atom."]}, "run_times": {"this_property": ["r²SCAN+rVV10 single point with electric field gradients (24 atoms, 56 k-points): 23 s on 16 vCPUs (AMD EPYC).", "r²SCAN+rVV10 single point (24 atoms, 56 k-points): 36 s on 16 vCPUs (AMD EPYC).", "Together these used 16 vCPU-minutes."]}}